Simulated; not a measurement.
{"formula": "Hf4Nb2C3P3", "space_group": "C2/c", "property": "relaxed structure and formation energy", "method": {"name": "r²SCAN", "program": "dft", "known_error": "On compounds other than oxides and halides in our tests, it missed measured formation enthalpies by 0.06 eV per atom and volumes by 1.6% on average. Its competing phases and elements may have used any of our builds. Put on one zero, their energies agreed within 0.13 meV per atom in nine of ten, but about one magnetic run in fifty ended in another state."}, "notes": ["A learned potential took the relaxation's first steps, and DFT finished it. No distortion of lower symmetry was looked for, except any that an order of spins or orbitals brings, so the crystal may be unstable against one.", "The values with spin–orbit coupling rest on a further run, with no atom moved. All the others leave it out.", "The hull is built from a list of measured and predicted phases of these elements, in the same method. Most of those were relaxed by a learned potential and then loosely by DFT, which in a few left the potential's cell as it was.", "In our tests the cohesive energies of 22 transition metals missed by 0.4 eV per atom on average, and a compound carries its elements' errors in proportion.", "The states at the Fermi level are averaged over about 0.1 eV.", "A label such as Hf1 counts that element's sites, in the structure's order.", "Our list of phases has no other structure of this formula, so none was compared."], "values": {"formation_energy_eV_per_atom": -1.136, "energy_above_hull_meV_per_atom": 16, "cohesive_energy_eV_per_atom": 7.08, "band_gap_eV": 0.0, "states_at_fermi_level_per_eV_per_atom": 0.26, "unenhanced_sommerfeld_coefficient_mJ_per_K2_per_mol_of_atoms": 0.62, "density_g_per_cm3": 9.77, "volume_Å3_per_atom": 14.57, "magnetic_order": "none", "formation_energy_with_spin_orbit_eV_per_atom": -1.136, "band_gap_with_spin_orbit_eV": 0.0, "states_at_fermi_level_with_spin_orbit_per_eV_per_atom": 0.27, "dimensions_of_bonding": 3, "is_polar": false, "nearest_neighbours_Å": {"Nb–C": 2.27, "Hf–C": 2.3, "Nb–P": 2.6}, "neighbours": {"Hf1 and Hf2": "3 C at 2.30 to 2.31 Å, 3 P at 2.62 to 2.63 Å, 4 Nb at 3.11 to 3.38 Å and 6 Hf at 3.15 to 3.45 Å [HfC₃P₃ octahedron, angles 81 to 94°]", "Nb": "3 C (1 at 2.27 and 2 at 2.28 Å), 3 P at 2.60 Å, 1 Nb at 3.05 Å and 8 Hf at 3.11 to 3.38 Å [NbC₃P₃ octahedron, angles 78 to 96°]", "C1": "2 Nb at 2.27 Å and 4 Hf at 2.31 Å", "C2": "2 Nb at 2.28 Å and 4 Hf (2 at 2.30 and 2 at 2.31 Å)", "P1 and P2": "2 Nb at 2.60 Å and 4 Hf at 2.62 to 2.63 Å"}, "lowest_mixture_of_other_formulas": [{"formula": "Hf4C3P", "space_group": "P6_3/mmc", "share_of_atoms": 0.667, "formation_energy_eV_per_atom": -1.174, "structure_is_from": "OQMD"}, {"formula": "NbP", "space_group": "I4_1md", "share_of_atoms": 0.333, "formation_energy_eV_per_atom": -1.107, "structure_is_from": "the Materials Project"}], "energy_above_that_mixture_meV_per_atom": 16}, "structure": {"cell": {"a": 10.097, "b": 5.838, "c": 12.335, "beta": 105.82}, "sites": [["Hf", "8f", 0.1183, 0.0822, 0.1048], ["Hf", "8f", 0.2145, 0.0838, 0.3952], ["Nb", "8f", 0.0506, 0.4164, 0.901], ["C", "4c", 0.25, 0.25, 0], ["C", "8f", 0.0837, 0.2491, 0.5], ["P", "4e", 0, 0.9063, 0.25], ["P", "8f", 0.1616, 0.4216, 0.25]], "relaxed_in": "r²SCAN", "before_relaxation": {"source": "a calculated one from the Open Quantum Materials Database", "space_group": "C2/c", "cell": {"a": 10.078, "b": 5.824, "c": 12.418, "beta": 105.7}, "sites": [["Hf", "8f", 0.1182, 0.0829, 0.1044], ["Hf", "8f", 0.2147, 0.0841, 0.3956], ["Nb", "8f", 0.0505, 0.416, 0.9007], ["C", "4c", 0.25, 0.25, 0], ["C", "8f", 0.0838, 0.2488, 0.5], ["P", "4e", 0, 0.9076, 0.25], ["P", "8f", 0.162, 0.422, 0.2499]]}}, "notes_on_the_results": {"notes": ["Through its 3 C and 3 P, each Hf shares a face with 1 Hf, edges with 5 Hf and 4 Nb, and corners with 5 Hf (Hf–C/P–Hf 133 to 180°) and 4 Nb. Through its 3 C and 3 P, Nb shares a face with 1 Nb, edges with 8 Hf and 1 Nb, and corners with 8 Hf and 1 Nb (Nb–C–Nb 180°).", "The formation energy is relative to hcp Hf, bcc Nb, graphite and black P (measured enthalpies usually start from red P or else from white P, which lies higher).", "No lower state came from starting with parallel or opposed spins."]}, "run_times": {"relaxation_and_ground_state": ["The learned potential PET-MAD, first guess at the structure, which DFT may not use (24 atoms): 13 s on 4 vCPUs (AMD EPYC).", "r²SCAN single point (24 atoms, 30 k-points, spin-polarised): 59 s on 4 vCPUs (Intel Xeon).", "r²SCAN single point, 11 runs: from 14 s (24 atoms, 96 k-points, light settings) to 2.4 min (48 atoms, 50 k-points, spin-polarised, light settings) on 16 vCPUs (Intel Xeon), summing to 9.1 min.", "r²SCAN relaxation, 2 runs (24 atoms): 37 s (135 k-points, 6 steps) and 78 s (288 k-points, 4 steps) on 16 vCPUs (Intel Xeon).", "r²SCAN single point with band energies (24 atoms, 144 k-points, bands at 202 k-points): 79 s on 16 vCPUs (Intel Xeon).", "r²SCAN single point with density of states (24 atoms, 64 k-points, 512-point k-mesh for the density of states): 47 s on 16 vCPUs (Intel Xeon).", "r²SCAN+SOC single point with density of states (24 atoms, 64 k-points, 512-point k-mesh for the density of states): 2.7 min on 16 vCPUs (Intel Xeon).", "Together these used 4.3 vCPU-hours."]}}